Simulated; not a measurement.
{"film": "amorphous In–Ga–Zn oxide (In:Ga:Zn = 1:2:1)", "defect": "an oxygen vacancy", "method": "Plane-wave PAW DFT in VASP 6.6.1, with the potentials In_d, Ga_d_GW, Zn, O and H, at 450 eV, in a periodic amorphous cell of about 72 metal atoms, made self-consistent at the one k-point (¼, ¼, ¼). Each run begins with a rough one in PBEsol, which in a charged cell gives a BRMIX warning, as it starts from neutral atoms. Every run is a single point at a structure that r²SCAN relaxed in our DFT code, in a cell that a learned potential had quenched. A defect's structure is a minimum from a search about one site. It needn't be the lowest there, nor its charge the stable one. The cell has one defect for about 100 O, and a uniform background cancels any charge. Its O are matched to the perfect film's by the least movement, which also names any vacant site, and a distance from the defect is from the nearest of that site and its H. The O K edge is the absorption of X-rays by one O's 1s electron, in the dipole approximation, as the mean of three polarisations. The cell is made self-consistent, without spin, with a whole 1s electron or half of one taken from that O and from the cell, in the meta-GGA r²SCAN or LAK. With that density held, the empty levels are found at four special k-points. A line's energy is its level, plus the cost in total energy of the whole hole in the same functional, plus one constant for each method, which puts crystalline ZnO's highest peak at 537.6 eV, the median of seven published spectra, which span 1.1 eV. Lines are Gaussians, 1 eV wide at half height, and there are no vibrations or excitations of a second electron. Everything is for 528 to 548 eV. The edge is where the cross-section first reaches 0.25 Mb, the mean energy is weighted by it, and a peak is a maximum that stands out by 3% of the highest. An initial-state shift is the depth of r²SCAN's 1s level with no hole, less the mean in the perfect cell. For that, the levels of the half of the atoms that lie furthest from the defect are aligned with the perfect cell's. The O is the hydroxyl's, or at a vacancy the one within 4 Å whose level the vacancy changes most, up or down. It's compared with the O at the same site of the perfect film. A film's spectrum would be the mean over all its O. In, Ga and Zn count as bonded to O within 2.65, 2.35 and 2.5 Å, and to H within 2.45, 2.2 and 2.25, and H to O within 1.3. Sites with no such form, which can be most of them, give no value. Two sites that lead to one form count once, and a quantity is over those that have it in all its methods.", "film's_making": "The film is modelled by 8 cubic, periodic and stoichiometric cells of 171 atoms, with no surface and no hydrogen of their own. A learned potential cooled each from a melt, at 10 K/ps from 1,900 to 700 K, at no pressure. r²SCAN relaxed the cells to zero pressure, though a cube keeps a shear stress of about 1 GPa, and aged them: it put a vacancy (neutral, and +2) or a proton at each O, or a hydride beside each metal atom, relaxed, undid that and relaxed again, and kept any form that was over 0.04 eV lower with no O–O or metal–metal bond. A wider search can still find lower ones. A sputtered or ALD film isn't made so, and its structure may differ.", "known_errors": "At three sites in r²SCAN with a whole hole, a 3×3×3 mesh in place of the four k-points changed the cross-section by 1% on average, and moved the edge and peaks by at most 0.1 eV, though a faint peak can come or go. No larger cell was tried, and no second code has repeated a spectrum.", "lab_check": "Six measured peaks of crystalline β-Ga₂O₃, In₂O₃ and Mg(OH)₂ were compared with our nearest ones. On the scale that we had fixed beforehand, from the highest peaks of ZnO and MgO, r²SCAN's with a whole hole were 1.0 eV off on average, or 30% of the peaks' spacing, which misses our bar of 15%. That matched different peaks of MgO, so after seeing the spectra we set the scale here on ZnO alone. On it the miss is 0.5 eV (15%) with a whole hole in either functional, which is no fresh test. Half a hole does as well on the oxides, but gives no separate first peak in the hydroxide. The heights weren't checked, and we found no measured spectrum of a film like these or of a defect.", "summary_of": "O K edges", "density_g/cm³": 5.66, "cells": 8, "the change from the perfect film in the edge of the most changed O within 4 Å at charge +2, in eV": {"values": 34, "how_many_of_those_are_of_a_form_that": {"leaves a lasting rearrangement of the film": 12, "lies over another that a wider search found at its site": 4, "relaxes to another structure in HSE06": 2}, "mean": {"r²SCAN, whole hole": -0.22, "r²SCAN, half a hole": -0.25, "LAK, whole hole": -0.28}, "standard_deviation": {"r²SCAN, whole hole": 0.44, "r²SCAN, half a hole": 0.47, "LAK, whole hole": 0.46}, "least": {"r²SCAN, whole hole": -1.73, "r²SCAN, half a hole": -1.58, "LAK, whole hole": -1.91}, "most": {"r²SCAN, whole hole": 0.51, "r²SCAN, half a hole": 0.65, "LAK, whole hole": 0.51}, "mean_by_the_atom's_neighbours,_or_for_a_hydroxyl's_H_by_its_O's": {"Ga2Zn (6 values)": {"r²SCAN, whole hole": -0.21, "r²SCAN, half a hole": -0.25, "LAK, whole hole": -0.25}, "Ga2Zn2 (3 values)": {"r²SCAN, whole hole": -0.21, "r²SCAN, half a hole": -0.23, "LAK, whole hole": -0.24}, "Ga3 (3 values)": {"r²SCAN, whole hole": -0.07, "r²SCAN, half a hole": -0.08, "LAK, whole hole": -0.1}, "In2Ga (3 values)": {"r²SCAN, whole hole": -0.29, "r²SCAN, half a hole": -0.26, "LAK, whole hole": -0.44}, "InGa2 (3 values)": {"r²SCAN, whole hole": -0.19, "r²SCAN, half a hole": -0.08, "LAK, whole hole": -0.22}, "InGa2Zn (4 values)": {"r²SCAN, whole hole": -0.11, "r²SCAN, half a hole": -0.16, "LAK, whole hole": -0.15}}}, "the change from the perfect film in the edge of the most changed O within 4 Å at charge 0, in eV": {"values": 32, "how_many_of_those_are_of_a_form_that": {"leaves a lasting rearrangement of the film": 7}, "mean": {"r²SCAN, whole hole": -0.27, "r²SCAN, half a hole": -0.31, "LAK, whole hole": -0.27}, "standard_deviation": {"r²SCAN, whole hole": 0.3, "r²SCAN, half a hole": 0.34, "LAK, whole hole": 0.33}, "least": {"r²SCAN, whole hole": -1.2, "r²SCAN, half a hole": -1.21, "LAK, whole hole": -1.27}, "most": {"r²SCAN, whole hole": 0.25, "r²SCAN, half a hole": 0.28, "LAK, whole hole": 0.24}, "mean_by_the_atom's_neighbours,_or_for_a_hydroxyl's_H_by_its_O's": {"Ga2Zn (7 values)": {"r²SCAN, whole hole": -0.13, "r²SCAN, half a hole": -0.13, "LAK, whole hole": -0.12}, "In2Ga (3 values)": {"r²SCAN, whole hole": -0.39, "r²SCAN, half a hole": -0.4, "LAK, whole hole": -0.42}, "InGa2 (4 values)": {"r²SCAN, whole hole": -0.29, "r²SCAN, half a hole": -0.35, "LAK, whole hole": -0.29}, "InGaZn (9 values)": {"r²SCAN, whole hole": -0.26, "r²SCAN, half a hole": -0.28, "LAK, whole hole": -0.24}, "InGaZn2 (3 values)": {"r²SCAN, whole hole": -0.42, "r²SCAN, half a hole": -0.42, "LAK, whole hole": -0.43}}}, "the change from the perfect film in the mean energy of the most changed O within 4 Å at charge +2, in eV": {"values": 34, "how_many_of_those_are_of_a_form_that": {"leaves a lasting rearrangement of the film": 12, "lies over another that a wider search found at its site": 4, "relaxes to another structure in HSE06": 2}, "mean": {"r²SCAN, whole hole": -0.13, "r²SCAN, half a hole": -0.17, "LAK, whole hole": -0.14}, "standard_deviation": {"r²SCAN, whole hole": 0.3, "r²SCAN, half a hole": 0.31, "LAK, whole hole": 0.3}, "least": {"r²SCAN, whole hole": -0.63, "r²SCAN, half a hole": -0.78, "LAK, whole hole": -0.65}, "most": {"r²SCAN, whole hole": 0.83, "r²SCAN, half a hole": 0.84, "LAK, whole hole": 0.82}, "mean_by_the_atom's_neighbours,_or_for_a_hydroxyl's_H_by_its_O's": {"Ga2Zn (6 values)": {"r²SCAN, whole hole": -0.08, "r²SCAN, half a hole": -0.1, "LAK, whole hole": -0.09}, "Ga2Zn2 (3 values)": {"r²SCAN, whole hole": -0.37, "r²SCAN, half a hole": -0.46, "LAK, whole hole": -0.4}, "Ga3 (3 values)": {"r²SCAN, whole hole": -0.09, "r²SCAN, half a hole": -0.1, "LAK, whole hole": -0.1}, "In2Ga (3 values)": {"r²SCAN, whole hole": 0.07, "r²SCAN, half a hole": 0.06, "LAK, whole hole": 0.02}, "InGa2 (3 values)": {"r²SCAN, whole hole": -0.27, "r²SCAN, half a hole": -0.28, "LAK, whole hole": -0.29}, "InGa2Zn (4 values)": {"r²SCAN, whole hole": -0.3, "r²SCAN, half a hole": -0.35, "LAK, whole hole": -0.29}}}, "the change from the perfect film in the mean energy of the most changed O within 4 Å at charge 0, in eV": {"values": 32, "how_many_of_those_are_of_a_form_that": {"leaves a lasting rearrangement of the film": 7}, "mean": {"r²SCAN, whole hole": 0.0, "r²SCAN, half a hole": -0.07, "LAK, whole hole": 0.0}, "standard_deviation": {"r²SCAN, whole hole": 0.2, "r²SCAN, half a hole": 0.22, "LAK, whole hole": 0.2}, "least": {"r²SCAN, whole hole": -0.37, "r²SCAN, half a hole": -0.53, "LAK, whole hole": -0.38}, "most": {"r²SCAN, whole hole": 0.75, "r²SCAN, half a hole": 0.74, "LAK, whole hole": 0.76}, "mean_by_the_atom's_neighbours,_or_for_a_hydroxyl's_H_by_its_O's": {"Ga2Zn (7 values)": {"r²SCAN, whole hole": -0.06, "r²SCAN, half a hole": -0.1, "LAK, whole hole": -0.06}, "In2Ga (3 values)": {"r²SCAN, whole hole": -0.02, "r²SCAN, half a hole": -0.05, "LAK, whole hole": -0.01}, "InGa2 (4 values)": {"r²SCAN, whole hole": -0.05, "r²SCAN, half a hole": -0.12, "LAK, whole hole": -0.04}, "InGaZn (9 values)": {"r²SCAN, whole hole": 0.14, "r²SCAN, half a hole": 0.07, "LAK, whole hole": 0.14}, "InGaZn2 (3 values)": {"r²SCAN, whole hole": -0.24, "r²SCAN, half a hole": -0.35, "LAK, whole hole": -0.23}}}, "the edge of the most changed O within 4 Å at charge +2, in eV": {"values": 34, "how_many_of_those_are_of_a_form_that": {"leaves a lasting rearrangement of the film": 12, "lies over another that a wider search found at its site": 4, "relaxes to another structure in HSE06": 2}, "mean": {"r²SCAN, whole hole": 532.09, "r²SCAN, half a hole": 532.05, "LAK, whole hole": 531.97}, "standard_deviation": {"r²SCAN, whole hole": 0.52, "r²SCAN, half a hole": 0.59, "LAK, whole hole": 0.53}, "least": {"r²SCAN, whole hole": 530.47, "r²SCAN, half a hole": 530.58, "LAK, whole hole": 530.28}, "most": {"r²SCAN, whole hole": 533.23, "r²SCAN, half a hole": 533.25, "LAK, whole hole": 533.16}, "mean_by_the_atom's_neighbours,_or_for_a_hydroxyl's_H_by_its_O's": {"Ga2Zn (6 values)": {"r²SCAN, whole hole": 532.46, "r²SCAN, half a hole": 532.53, "LAK, whole hole": 532.32}, "Ga2Zn2 (3 values)": {"r²SCAN, whole hole": 532.45, "r²SCAN, half a hole": 532.46, "LAK, whole hole": 532.35}, "Ga3 (3 values)": {"r²SCAN, whole hole": 532.38, "r²SCAN, half a hole": 532.48, "LAK, whole hole": 532.26}, "In2Ga (3 values)": {"r²SCAN, whole hole": 531.56, "r²SCAN, half a hole": 531.58, "LAK, whole hole": 531.38}, "InGa2 (3 values)": {"r²SCAN, whole hole": 532.07, "r²SCAN, half a hole": 532.13, "LAK, whole hole": 532.0}, "InGa2Zn (4 values)": {"r²SCAN, whole hole": 532.19, "r²SCAN, half a hole": 532.11, "LAK, whole hole": 532.09}}}, "the edge of the most changed O within 4 Å at charge 0, in eV": {"values": 32, "how_many_of_those_are_of_a_form_that": {"leaves a lasting rearrangement of the film": 7}, "mean": {"r²SCAN, whole hole": 531.97, "r²SCAN, half a hole": 531.9, "LAK, whole hole": 531.91}, "standard_deviation": {"r²SCAN, whole hole": 0.54, "r²SCAN, half a hole": 0.59, "LAK, whole hole": 0.55}, "least": {"r²SCAN, whole hole": 530.54, "r²SCAN, half a hole": 530.49, "LAK, whole hole": 530.45}, "most": {"r²SCAN, whole hole": 533.04, "r²SCAN, half a hole": 532.95, "LAK, whole hole": 533.03}, "mean_by_the_atom's_neighbours,_or_for_a_hydroxyl's_H_by_its_O's": {"Ga2Zn (7 values)": {"r²SCAN, whole hole": 532.36, "r²SCAN, half a hole": 532.4, "LAK, whole hole": 532.3}, "In2Ga (3 values)": {"r²SCAN, whole hole": 531.29, "r²SCAN, half a hole": 531.18, "LAK, whole hole": 531.23}, "InGa2 (4 values)": {"r²SCAN, whole hole": 532.13, "r²SCAN, half a hole": 532.1, "LAK, whole hole": 532.07}, "InGaZn (9 values)": {"r²SCAN, whole hole": 531.82, "r²SCAN, half a hole": 531.71, "LAK, whole hole": 531.77}, "InGaZn2 (3 values)": {"r²SCAN, whole hole": 531.88, "r²SCAN, half a hole": 531.74, "LAK, whole hole": 531.81}}}, "the mean energy of the most changed O within 4 Å at charge +2, in eV": {"values": 34, "how_many_of_those_are_of_a_form_that": {"leaves a lasting rearrangement of the film": 12, "lies over another that a wider search found at its site": 4, "relaxes to another structure in HSE06": 2}, "mean": {"r²SCAN, whole hole": 538.52, "r²SCAN, half a hole": 538.82, "LAK, whole hole": 538.47}, "standard_deviation": {"r²SCAN, whole hole": 0.26, "r²SCAN, half a hole": 0.31, "LAK, whole hole": 0.25}, "least": {"r²SCAN, whole hole": 538.15, "r²SCAN, half a hole": 538.24, "LAK, whole hole": 538.09}, "most": {"r²SCAN, whole hole": 538.99, "r²SCAN, half a hole": 539.34, "LAK, whole hole": 538.96}, "mean_by_the_atom's_neighbours,_or_for_a_hydroxyl's_H_by_its_O's": {"Ga2Zn (6 values)": {"r²SCAN, whole hole": 538.67, "r²SCAN, half a hole": 539.12, "LAK, whole hole": 538.61}, "Ga2Zn2 (3 values)": {"r²SCAN, whole hole": 538.48, "r²SCAN, half a hole": 538.81, "LAK, whole hole": 538.42}, "Ga3 (3 values)": {"r²SCAN, whole hole": 538.73, "r²SCAN, half a hole": 539.11, "LAK, whole hole": 538.68}, "In2Ga (3 values)": {"r²SCAN, whole hole": 538.35, "r²SCAN, half a hole": 538.63, "LAK, whole hole": 538.3}, "InGa2 (3 values)": {"r²SCAN, whole hole": 538.39, "r²SCAN, half a hole": 538.71, "LAK, whole hole": 538.35}, "InGa2Zn (4 values)": {"r²SCAN, whole hole": 538.41, "r²SCAN, half a hole": 538.71, "LAK, whole hole": 538.39}}}, "the mean energy of the most changed O within 4 Å at charge 0, in eV": {"values": 32, "how_many_of_those_are_of_a_form_that": {"leaves a lasting rearrangement of the film": 7}, "mean": {"r²SCAN, whole hole": 538.62, "r²SCAN, half a hole": 538.9, "LAK, whole hole": 538.58}, "standard_deviation": {"r²SCAN, whole hole": 0.25, "r²SCAN, half a hole": 0.3, "LAK, whole hole": 0.26}, "least": {"r²SCAN, whole hole": 538.01, "r²SCAN, half a hole": 538.29, "LAK, whole hole": 537.98}, "most": {"r²SCAN, whole hole": 539.26, "r²SCAN, half a hole": 539.68, "LAK, whole hole": 539.27}, "mean_by_the_atom's_neighbours,_or_for_a_hydroxyl's_H_by_its_O's": {"Ga2Zn (7 values)": {"r²SCAN, whole hole": 538.77, "r²SCAN, half a hole": 539.13, "LAK, whole hole": 538.73}, "In2Ga (3 values)": {"r²SCAN, whole hole": 538.37, "r²SCAN, half a hole": 538.58, "LAK, whole hole": 538.35}, "InGa2 (4 values)": {"r²SCAN, whole hole": 538.64, "r²SCAN, half a hole": 538.99, "LAK, whole hole": 538.62}, "InGaZn (9 values)": {"r²SCAN, whole hole": 538.62, "r²SCAN, half a hole": 538.9, "LAK, whole hole": 538.57}, "InGaZn2 (3 values)": {"r²SCAN, whole hole": 538.65, "r²SCAN, half a hole": 538.88, "LAK, whole hole": 538.63}}}}